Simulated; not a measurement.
{"formula": "Mg3Au2Al", "space_group": "Ibam", "property": "electric field gradients and quadrupole couplings", "method": {"name": "r²SCAN", "program": "dft", "known_error": "These runs use's own PAW data, which differ from the ground state's."}, "notes": ["The gradients are for atoms at rest. Vzz is the tensor's principal value of largest size. A coupling is the size of eQVzz/h, for the isotope's tabulated quadrupole moment Q (Stone, IAEA, INDC(NDS)-0833, 2021). A site's number counts its element's sites in the structure's order.", "Spin–orbit coupling is left out, which can move the gradients at and beside Au. In our tests it moved some heavy elements' by next to nothing, and Bi's in Bi₂Se₃ by over half."], "caution": "Some of these results are doubtful; see the notes after them.", "structure": {"cell": {"a": 5.679, "b": 14.358, "c": 5.616}, "sites": [["Mg", "4a", 0, 0, 0.25], ["Mg", "8j", 0.2254, 0.184, 0], ["Au", "8j", 0.2292, 0.3768, 0], ["Al", "4b", 0.5, 0, 0.25]], "relaxed_in": "r²SCAN", "starting_structure": "a calculated one from the Alexandria database"}, "values": {"sites": {"Mg1": {"Vzz_1e21_V_per_m2": 0.54, "asymmetry": 0.73, "isotope": "25Mg", "quadrupole_coupling_size_MHz": 2.6, "highest_NQR_line_MHz": 0.717}, "Mg2": {"Vzz_1e21_V_per_m2": -0.5, "asymmetry": 0.37, "isotope": "25Mg", "quadrupole_coupling_size_MHz": 2.42, "highest_NQR_line_MHz": 0.709}, "Au": {"Vzz_1e21_V_per_m2": -16.0, "asymmetry": 0.31, "Vzz_axis": "at 35° to its shortest bond (to Al)", "isotope": "197Au", "quadrupole_coupling_size_MHz": 212, "highest_NQR_line_MHz": 108}, "Al": {"Vzz_1e21_V_per_m2": null}}}, "ground_state": {"method": "r²SCAN", "program": "dft", "energy_above_hull_meV_per_atom": 75, "magnetic_order": "none"}, "notes_on_the_results": {"notes": ["In 10²¹ V/m², Vzz comes out as −0.28 (asymmetry 0.87) at Al. That isn't given as a value, since it changes much with the k-points.", "By Löwdin's projections in the DFT code, Au's d orbitals hold 9.75 electrons, and dxy + dx²−y² − (dxz + dyz)/2 − dz² is +0.04, with z along the axis of Vzz. These counts move charge from anions to cations, so they compare only between sites with like neighbours, and to about 0.03 electron. A positive imbalance makes Vzz more positive, but uneven p orbitals, which aren't counted, often outweigh it.", "The gradient at Au is less sure than the known error says. Those of linear gold(I) were 11 to 38% too small, and those of square-planar gold(III) up to 1.9 mm/s off, most of all where the measured one is near zero.", "At Mg1 and Mg2, a coarser mesh of k-points may change the gradient by up to a quarter, or by 0.04 × 10²¹ V/m² where it is small.", "Where the asymmetry is near 1, Vzz's sign and axis say little."]}, "run_times": {"this_property": ["r²SCAN single point with electric field gradients (12 atoms, 864 k-points): 78 s on 4 vCPUs (Intel Xeon).", "r²SCAN single point with electric field gradients on a coarser k-mesh as a check (12 atoms, 392 k-points): 74 s on 4 vCPUs (Intel Xeon).", "r²SCAN single point (12 atoms, 392 k-points): 9 s on 16 vCPUs (AMD EPYC).", "Together these used 13 vCPU-minutes."]}}